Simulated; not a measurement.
{"formula": "Y5MgAu6", "space_group": "Immm", "property": "Mössbauer parameters", "of": {"nucleus": "197Au"}, "method": {"name": "r²SCAN", "program": "dft", "known_error": "Those of linear gold(I) were 11 to 38% too small, and those of square-planar gold(III) up to 1.9 mm/s off, most of all where the measured one is near zero."}, "notes": ["Spin–orbit coupling is left out, which can move the gradients at and beside Au. In our tests it moved some heavy elements' by next to nothing, and Bi's in Bi₂Se₃ by over half.", "Where the asymmetry is near 1, the signs and Vzz's axis say little.", "The line was fitted to shifts from −1.47 to +2.45 mm/s, so one outside that range may be further off."], "caution": "Some of these results are doubtful; see the notes after them.", "values": {"sites": {"Au1": {"isomer_shift_mm_per_s": null, "quadrupole_splitting_mm_per_s": 0.19, "Vzz_1e21_V_per_m2": 1.58, "asymmetry": 0.91, "Vzz_axis": "along b"}, "Au2": {"isomer_shift_mm_per_s": null, "quadrupole_splitting_mm_per_s": -0.3, "Vzz_1e21_V_per_m2": -2.73, "asymmetry": 0.53, "Vzz_axis": "at 90° to its shortest bond (to Y)"}}}, "structure": {"cell": {"a": 5.02, "b": 7.097, "c": 15.032}, "sites": [["Y", "2a", 0, 0, 0], ["Y", "4i", 0, 0, 0.3403], ["Y", "4j", 0.5, 0, 0.1704], ["Mg", "2d", 0.5, 0, 0.5], ["Au", "4h", 0, 0.2594, 0.5], ["Au", "8l", 0, 0.2499, 0.1662]], "relaxed_in": "r²SCAN", "starting_structure": "a calculated one from the Alexandria database"}, "ground_state": {"method": "r²SCAN", "program": "dft", "energy_above_hull_meV_per_atom": 45, "magnetic_order": "none"}, "notes_on_the_results": {"notes": ["The parameters are for atoms at rest. Velocities are for the γ ray of 77.3 keV. The splitting has the sign of eQVzz, for the ground level's tabulated quadrupole moment Q of +547 mb (Stone, IAEA, INDC(NDS)-0833, 2021). A site's number counts its element's sites in the structure's order.", "At Au1 the isomer shift comes out as +5.98 mm/s.", "At Au1, a coarser mesh of k-points changes the quadrupole splitting by 0.02 mm/s.", "At Au2 the isomer shift comes out as +6.02 mm/s.", "At Au2, a coarser mesh of k-points changes the quadrupole splitting by 0.06 mm/s.", "By Löwdin's projections in the DFT code, Au1's d orbitals hold 9.63 electrons, and dxy + dx²−y² − (dxz + dyz)/2 − dz² is 0.00, with z along the axis of Vzz; Au2's d orbitals hold 9.62 electrons, and dxy + dx²−y² − (dxz + dyz)/2 − dz² is −0.02, with z along the axis of Vzz. These counts move charge from anions to cations, so they compare only between sites with like neighbours, and to about 0.03 electron. A positive imbalance makes Vzz more positive, but uneven p orbitals, which aren't counted, often outweigh it.", "The isomer shift is against a source in Pt, from the density at the nucleus by a straight line that is fitted to the measured shifts of 12 sites. It misses those by nearly a fifth of their range, so the shift isn't given as a value."]}, "run_times": {"this_property": ["r²SCAN single point with electric field gradients (12 atoms, 648 k-points): 1.8 min on 4 vCPUs (Intel Xeon).", "r²SCAN single point with electric field gradients on a coarser k-mesh as a check (12 atoms, 320 k-points): 2.6 min on 4 vCPUs (Intel Xeon).", "r²SCAN single point (12 atoms, 320 k-points): 37 s on 4 vCPUs (AMD EPYC).", "Together these used 20 vCPU-minutes."]}}